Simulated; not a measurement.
{"film": "amorphous In–W oxide (In:W = 14:1)", "defect": "a proton", "series": "Protons in whole cells of amorphous oxides, from film to film", "method": "Plane-wave PAW DFT in our DFT code, at the one k-point (¼, ¼, ¼) and at the film's own fixed lattice. r²SCAN found the structures, with the middle of a smooth cutoff at 330 eV in the searches and then at 540 eV. HSE06, DD-PBE0 and HISS are single points at those structures, at 510 eV. DD-PBE0 has 1/ε∞ = 0.24 of exact exchange, by the film's calculated ε∞, and HISS is a double range-separated hybrid. An even number of electrons was relaxed without spin, and then tested for a lower magnetic state in r²SCAN, but in the hybrids' single points only where W has about a fifth or more of r²SCAN's highest filled level. \"HSE06, relaxed\" has each structure converged again in HSE06. The search alone was at the k-point (½, ½, ½). A site is named by the metals about its O in the perfect film. The proton was relaxed from three starts on every O, and from more on the lower ones, with no anneal of the film. The hydride was relaxed in holes throughout the cell, and again about the lowest. No search was made for single electrons on one or two W ions, which r²SCAN may not hold. A minimum or a hop wasn't kept if its atoms that move over 0.5 Å are 20 or more, and form a chain across the cell, and so join their own images. A glass can relax for good when it's disturbed. So at low or limiting minima the defect was undone and the film relaxed, and any gain of over 0.05 eV was added back there, and at each minimum that is nearer to that film than to the first. That test can miss a gain, so a low site may still owe some of its depth to one. It can also find a gain that a form hadn't taken, which puts that form too high. At −1, H was also searched throughout the cell as a hydroxyl beside two electrons that metals trap, mostly by drawing two metals together as the O between them made way, or by making room for a lone pair on any Sn, Sb or Ge. That search was at (¼, ¼, ¼), and passed over any form whose undoing left the glass itself lower. Each such form has its own correction for images. It had no hops, so how fast it arises is unknown. Hops between those minima were then tried in rounds, the likeliest to carry the flow first, by nudged elastic bands or from guessed saddles, and each saddle was converged and relaxed down both sides. It gets the lesser of their gains, and lies no lower than either. A converged elastic band also joins its own ends, at its top, and a low one that failed to was run longer, with twice the images. A band can step over a narrow saddle or a gain, or pass through a minimum or a hop that spans the cell, and so may join its ends too low. The search paired only minima whose O lie within 3.5 Å in the perfect film, and tried at most two hops between two O. But the film can shift two O together, so a last stage also allowed pairs whose O lie further apart, and any hop that was guessed to be low. It tried those that were likely to lower the way across, in up to six rounds. The long-range barrier is the top of the lowest way that was found from a site to its own periodic image, over the cell's lowest site, without the zero-point energy. The diffusivity D is that of one defect in equilibrium on the whole periodic network, as the mean of three axes. The search aims at the lowest way in any direction, so D is often that of one channel, which repeats from cell to cell. Rates are from harmonic transition-state theory with quantum modes and no thermal expansion, times Skodje and Truhlar's tunnelling factor for a parabolic barrier. A prefactor is one saddle's rate divided by exp(−barrier/kT), so it includes the zero-point energy, which the barrier leaves out. Every method's rate has r²SCAN's prefactor, in which any other mode within 15 cm⁻¹ of zero counts as 15. The modes are the whole cell's, at the search's settings. A site's share of the time includes its vibrations' free energy, and a rate from the lowest site counts only for that site's share. Only the sites and saddles that matter most were converged at 540 eV, and have their own hybrids and modes. The rest keep the search's energies, moved as those moved on average, though a hybrid can reorder them by a few tenths of an eV. A step's free energy is never taken as lower than that of either end. Where unconverged minima more than halved D in that way, the weightiest were converged too. A missed hop would make D too low, and a missed deeper site too high. A real film also has rarer and deeper sites than one cell, and other defects that trap, so fewer defects should move more slowly there. A formation energy has the Fermi level at the same method's conduction edge, with the atoms at rest, counts O from ½O₂ and H from ½H₂, and has Kumagai and Oba's correction for a charge's images, as the mean over the cell's converged structures at that charge. The level is the Fermi level at which the lowest forms that were found at the two charges tie, wherever they lie in the cell. It's counted from that edge, so one in the gap is negative. D at the edge is for the Fermi level at the conduction edge, if the proton freely becomes the cell's lowest hydride or, where that was searched, its lowest hydroxyl beside two trapped electrons, which are assumed not to move. It counts H's own three modes in each. A hydride can in fact hop, which may raise it by several decades where the (+1/−1) level is in the gap, while a lower form at −1 would lower it. A metal counts as bonded to O and to H within 2.65 and 2.45 Å for In and 2.55 and 2.25 Å for W. A bond to O is broken or made if it passes that by 0.15 Å on both sides.", "film's_making": "The film is modelled by 6 cubic and periodic cells of 156 atoms, with no surface and no hydrogen of their own. They're fully oxidised (In at +3, W at +6), so no cation dopes them, and they have no carriers. A learned potential cooled each from a melt, at 30 K/ps from 1,900 to 700 K, at no pressure. Its cations began mixed at random, and cells so small can't show whether they would separate. 1 more of this film's cells was dropped for beginning to crystallise. r²SCAN relaxed the cells to zero pressure, though a cube keeps a shear stress, mostly of 1 to 2 GPa, and aged them: it put a vacancy (neutral, and +2) or a proton at each O, or a hydride beside each metal atom, relaxed, undid that and relaxed again, and kept forms that were over 0.04 eV lower with no O–O or metal–metal bond. A wider search can still find lower ones. A sputtered or ALD film isn't made so, and its structure may differ.", "known_errors": "The following tests are of the same methods in amorphous In–Ga–Zn oxides, and not in this film. In six cells of different compositions, r²SCAN's search went on with more starts at every O and about 70% more hops, but within its limits on which minima it pairs. That moved the barrier by at most 0.04 eV (3%), and D at 300 °C by at most 0.4 of a decade. An anneal by a learned potential, of 32 ps at up to 900 K, then led to a deeper site in two, by 0.12 and 0.18 eV (9 and 15% of the barrier, and about a decade in D), or in all six, by up to 0.5, if changes that span the cell count. In 14 cells the lowest site and the two weightiest saddles were converged again in a cell eight times as large, in r²SCAN at the lower cutoff and with no new search. The heights of 27 saddles moved by 0.12 eV (root mean square; 9% of the mean barrier), and by up to 0.3, while 1 didn't converge. None of those cells was of lowered density. Some of a site's depth in a hybrid may be a gain of the film's that r²SCAN lacks. The remaining tests were of single hops in such films. At the full cutoff and with opposite finite differences, 12 hops' r²SCAN prefactors moved by 0.08 of a decade (root mean square; 20%), but the harmonic approximation itself wasn't tested. At the same structures, 31 r²SCAN barriers differed in VASP by 0.05 eV (root mean square; 6%). Against the RPA at the same structures, 36 barriers of defects with H were on average 12% lower in r²SCAN, and 7 to 8% in HSE06 and DD-PBE0, while HISS's scattered by 12%. For 24 of bare vacancies, the root mean square difference was 5% in HSE06 and DD-PBE0, 10% in r²SCAN and 14% in HISS.", "lab_check": "Nothing that this method gives for defects in this film has been checked against measurements. Against six measured amorphous oxides with Sn or Mg, HSE06's gaps were on average 31% too narrow, and HISS's and DD-PBE0's 12 and 15% off (root mean squares). What follows is of the same method in oxides of In, Ga and Zn alone. For H⁺ in crystalline In₂O₃, HSE06's diffusivity at 450 °C was 6 times the measured one, within our bar of 30 times, but its activation energy was 44% (0.21 eV) too high, which misses our bar of 25%. In amorphous InGaZnO₄, HSE06's diffusivity (a geometric mean of eight cells) was off from four measured ones by a factor of 12 (from the logarithms' root mean square), within the bar of 30, being about 12 times too low at 100 °C and 19 times too high at 400. Its activation energy was 54% (0.44 eV) over the slope through those four, which misses the bar of 25%, and the other methods' were 46 to 68% over. The search was widened after the first comparison, in which HSE06 had a factor of 14 and 61%. The four are from one study, by way of a later paper's figure, of films rich in H whose ratio we took to be 1:1:1, and don't lie on one line: deuterium's slope up to 200 °C is 0.89 eV, and H's from 300 °C is 1.29. In crystalline ZnO, where we set no bar as measured slopes disagree, HSE06's diffusivity at 300 °C was about 85 times two measured ones, which traps may lower. Models of films' anneals and transistors' drift that were built on like calculations have missed their tests against measurements.", "cell": {"name": "cell 4", "atoms": "In56 W4 O96", "side_Å": 12.7, "film's_density_g/cm³": 7.04, "defects_per_cm³": "5e+20"}, "search": "432 relaxations and 373 tried hops (13 of them in the last stage) gave 289 minima and 296 saddles that were kept. Of those, 2 sites and 20 tops were converged at 540 eV and kept, which in r²SCAN at 300 °C have 100% of the defect's time and 90% of the resistance. The main ones are given.", "lowest_sites": [{"site": "O 105 (In3)", "hydrogen": [{"nearest_O_Å": 0.979, "next_O_Å": 1.96, "between_those_O_Å": 2.91, "nearest_O's_metals": "In at 2.13 Å (6 O), In at 2.20 Å (5 O)", "Bader_charge_e": 0.59}], "film's_change": {"furthest_move": "In by 0.74 Å", "move_over_0.5_Å": "1 In", "bonds_broken": "1 In–O", "bonds_made": "1 In–O"}, "over_the_lowest_eV": {"r²SCAN": 0.0, "HSE06": 0.0, "DD-PBE0": 0.0, "HISS": 0.0, "HSE06, relaxed": 0.0}, "share_of_the_defect's_time_in_r²SCAN": {"100 °C": "100%", "400 °C": "98%"}}, {"site": "O 105 (In3)", "hydrogen": [{"nearest_O_Å": 0.967, "next_O_Å": 2.42, "between_those_O_Å": 2.87, "nearest_O's_metals": "In at 2.18 Å (6 O), In at 2.31 Å (6 O), In at 2.35 Å (5 O)", "Bader_charge_e": 0.57}], "film's_change": {"furthest_move": "In by 0.91 Å", "move_over_0.5_Å": "2 In and 1 O", "bonds_broken": "2 In–O", "bonds_made": "4 In–O"}, "over_the_lowest_eV": {"r²SCAN": 0.2, "HSE06": 0.14, "DD-PBE0": 0.14, "HISS": 0.02, "HSE06, relaxed": 0.14}, "share_of_the_defect's_time_in_r²SCAN": {"100 °C": "0%", "400 °C": "1%"}, "notes": ["Here or in a minimum beside it the film itself has relaxed for good, for which 0.08 eV, from the search, was added to every method's energy."]}], "lowest_way_across_in_r²SCAN": {"steps": 13, "sites": "O 65 (In4), O 153 (In4), O 105 (In3), O 102 (In4), O 109 (In3), O 144 (In4), O 65 (In4)"}, "limiting_steps": [{"step": "the proton turns on its O", "top": "a saddle", "sites": ["In4"], "H_moves_Å": 2.29, "film's_change": {"furthest_move": "O by 0.78 Å", "move_over_0.5_Å": "1 O", "bonds_broken": "1 In–O", "bonds_made": "2 In–O"}, "hydrogen": [{"nearest_O_Å": 0.969, "next_O_Å": 2.03, "between_those_O_Å": 2.87, "nearest_O's_metals": "In at 2.22 Å (5 O), In at 2.45 Å (7 O), In at 2.52 Å (6 O)", "Bader_charge_e": 0.52}], "atoms_within_3.5_Å_of_the_moving_H_xyz": "H 0.00 0.00 0.00; O -0.32 -0.62 -0.67; O 0.44 0.21 1.97; In 0.82 -1.69 1.30; In -0.33 1.95 1.26; In -1.61 0.81 -1.78; O 2.49 -0.89 0.16; In 1.60 -0.65 -2.19; O -1.55 2.38 -0.40; O 0.28 1.10 -2.74; O 1.63 2.54 0.23; O -1.59 -2.05 2.20; O -2.18 1.33 2.29; O 1.28 -2.65 -1.86", "imaginary_wavenumber_cm⁻¹": 118, "over_the_lowest_site_eV": {"r²SCAN": 1.02, "HSE06": 0.87, "DD-PBE0": 0.88, "HISS": 0.78, "HSE06, relaxed": 0.85}, "prefactor_from_r²SCAN's_lowest_site_THz": {"100 °C": 0.35, "200 °C": 0.4, "300 °C": 0.43, "400 °C": 0.46}, "share_of_the_network's_resistance_in_r²SCAN": {"100 °C": "38%", "400 °C": "40%"}}, {"step": "the proton turns on its O", "top": "a saddle", "sites": ["In4"], "H_moves_Å": 2.28, "film's_change": {"furthest_move": "O by 0.33 Å"}, "hydrogen": [{"nearest_O_Å": 0.965, "next_O_Å": 2.05, "between_those_O_Å": 2.63, "nearest_O's_metals": "In at 2.14 Å (4 O), In at 2.15 Å (6 O)", "Bader_charge_e": 0.56}], "atoms_within_3.5_Å_of_the_moving_H_xyz": "H 0.00 0.00 0.00; O -0.56 -0.78 0.13; O 0.09 1.35 1.53; In -0.29 -1.02 2.25; In 1.60 0.08 -1.91; O 2.58 0.31 -0.07; O -0.14 0.78 -2.67; In -2.00 0.95 -1.71; O -2.47 1.17 0.63; In -1.02 -2.23 -1.36; O 0.89 -1.92 -2.16; O -1.12 2.75 -0.69; W -1.39 2.40 1.46; In 2.33 1.13 2.13; O 2.25 -2.51 0.52; O -0.17 -3.00 1.66; O -2.69 -1.06 -1.93", "imaginary_wavenumber_cm⁻¹": 168, "over_the_lowest_site_eV": {"r²SCAN": 1.07, "HSE06": 1.02, "DD-PBE0": 1.02, "HISS": 1.01, "HSE06, relaxed": 1.02}, "prefactor_from_r²SCAN's_lowest_site_THz": {"100 °C": 3.1, "200 °C": 3.1, "300 °C": 3.1, "400 °C": 3.1}, "share_of_the_network's_resistance_in_r²SCAN": {"100 °C": "19%", "400 °C": "12%"}}, {"step": "the proton turns on its O", "top": "a saddle", "sites": ["In4"], "H_moves_Å": 1.67, "film's_change": {"furthest_move": "In by 0.67 Å", "move_over_0.5_Å": "1 In and 1 O", "bonds_broken": "4 In–O", "bonds_made": "3 In–O"}, "hydrogen": [{"nearest_O_Å": 0.975, "next_O_Å": 1.84, "between_those_O_Å": 2.54, "nearest_O's_metals": "In at 2.18 Å (5 O), In at 2.20 Å (6 O), In at 2.40 Å (6 O)", "Bader_charge_e": 0.58}], "atoms_within_3.5_Å_of_the_moving_H_xyz": "H 0.00 0.00 0.00; O 0.31 -0.58 0.72; O -1.76 0.34 -0.42; In -1.41 -1.73 -0.49; In 0.63 1.06 2.16; O -0.39 -1.06 -2.30; In -0.83 1.07 -2.25; In 2.05 -1.88 0.95; O -0.15 2.73 -1.10; In 1.97 -0.52 -2.26; O -1.49 -0.14 2.70; In -2.34 1.82 0.88; O 2.89 0.85 -0.72; O 2.17 -2.13 -1.04; O 2.43 -0.16 2.15; O 1.15 1.18 -2.96; O -0.88 2.55 2.20", "imaginary_wavenumber_cm⁻¹": 405, "over_the_lowest_site_eV": {"r²SCAN": 1.14, "HSE06": 1.06, "DD-PBE0": 1.06, "HISS": 0.96, "HSE06, relaxed": 1.04}, "prefactor_from_r²SCAN's_lowest_site_THz": {"100 °C": 34.0, "200 °C": 34.0, "300 °C": 34.0, "400 °C": 34.0}, "share_of_the_network's_resistance_in_r²SCAN": {"100 °C": "17%", "400 °C": "5%"}, "notes": ["Here or in a minimum beside it the film itself has relaxed for good, for which 0.08 eV, from the search, was added to every method's energy."]}, {"step": "the proton moves to another O", "top": "a saddle", "sites": ["In4", "In4"], "H_moves_Å": 2.29, "film's_change": {"furthest_move": "In by 0.55 Å", "move_over_0.5_Å": "1 In", "bonds_broken": "3 In–O", "bonds_made": "1 In–O"}, "hydrogen": [{"nearest_O_Å": 1.23, "next_O_Å": 1.24, "between_those_O_Å": 2.43, "nearest_O's_metals": "In at 2.24 Å (5 O), In at 2.28 Å (6 O), In at 2.36 Å (6 O)", "Bader_charge_e": 0.58}], "atoms_within_3.5_Å_of_the_moving_H_xyz": "H 0.00 0.00 0.00; O -1.21 0.18 -0.16; O 1.07 -0.38 0.49; In -0.73 -1.32 1.60; In 0.50 -0.29 -2.42; In -1.40 2.00 1.20; In 2.17 1.46 0.79; O 1.78 1.24 -1.77; O 0.08 -2.18 -1.76; O -1.02 0.51 2.60; O 0.54 2.82 0.31; O -0.84 1.41 -2.71; In -2.63 1.14 -1.59", "imaginary_wavenumber_cm⁻¹": 1130, "over_the_lowest_site_eV": {"r²SCAN": 1.2, "HSE06": 1.15, "DD-PBE0": 1.16, "HISS": 1.19, "HSE06, relaxed": 1.17}, "prefactor_from_r²SCAN's_lowest_site_THz": {"100 °C": 360.0, "200 °C": 120.0, "300 °C": 62.0, "400 °C": 41.0}, "share_of_the_network's_resistance_in_r²SCAN": {"100 °C": "10%", "400 °C": "11%"}, "sets_the_barrier_in": ["r²SCAN", "HSE06", "DD-PBE0", "HISS", "HSE06, relaxed"]}], "long-range_barrier_eV": {"r²SCAN": 1.2, "HSE06": 1.15, "DD-PBE0": 1.16, "HISS": 1.19, "HSE06, relaxed": 1.17}, "its_range_across_methods": {"eV": 0.05, "percent_of_their_mean": 4}, "that_barrier_plus_the_lowest_site's_formation_energy_eV": {"r²SCAN": -0.42, "HSE06": -0.33, "DD-PBE0": -0.05, "HISS": 0.0, "HSE06, relaxed": -0.29}, "level_(+1/−1)_between_the_lowest_forms,_with_H⁻_alone_at_−1,_from_the_conduction_edge_eV": {"r²SCAN": 1.29, "HSE06": 1.17, "DD-PBE0": 0.89, "HISS": 0.76, "HSE06, relaxed": 1.11}, "that_level_with_the_lower_of_H⁻_and_a_hydroxyl_beside_two_trapped_electrons_eV": {"r²SCAN": 0.82, "HSE06": 0.69, "DD-PBE0": 0.42, "HISS": 0.38, "HSE06, relaxed": 0.64}, "methods_agree_on_that_one's_sign": true, "note_on_it": "In r²SCAN and HSE06 it rests on a shallow trap, whose electrons the band may take in a larger cell.", "diffusivity": {"100 °C": {"log10_of_D_in_cm²/s": {"r²SCAN": -16.9, "HSE06": -16.0, "DD-PBE0": -16.1, "HISS": -16.6, "HSE06, relaxed": -16.0}, "range_in_decades": 0.9, "log10_of_D_at_the_edge": "the same", "proton's_over_deuteron's_in_r²SCAN": 1.8}, "200 °C": {"log10_of_D_in_cm²/s": {"r²SCAN": -13.9, "HSE06": -13.1, "DD-PBE0": -13.2, "HISS": -13.6, "HSE06, relaxed": -13.1}, "range_in_decades": 0.8, "log10_of_D_at_the_edge": "the same", "proton's_over_deuteron's_in_r²SCAN": 1.6}, "300 °C": {"log10_of_D_in_cm²/s": {"r²SCAN": -11.9, "HSE06": -11.3, "DD-PBE0": -11.3, "HISS": -11.6, "HSE06, relaxed": -11.3}, "range_in_decades": 0.7, "log10_of_D_at_the_edge": "the same", "proton's_over_deuteron's_in_r²SCAN": 1.4}, "400 °C": {"log10_of_D_in_cm²/s": {"r²SCAN": -10.5, "HSE06": -10.0, "DD-PBE0": -10.0, "HISS": -10.3, "HSE06, relaxed": -9.9}, "range_in_decades": 0.6, "log10_of_D_at_the_edge": "the same", "proton's_over_deuteron's_in_r²SCAN": 1.4}}, "Arrhenius_fit_of_D": {"activation_energy_eV": {"r²SCAN": 1.06, "HSE06": 1.0, "DD-PBE0": 1.01, "HISS": 1.06, "HSE06, relaxed": 1.01}, "log10_of_D0_in_cm²/s": {"r²SCAN": -2.6, "HSE06": -2.4, "DD-PBE0": -2.5, "HISS": -2.4, "HSE06, relaxed": -2.4}}, "notes": ["The defect was undone at 56 minima of charge +1, and gains of up to 0.08 eV were added back at 20 of all 289.", "At 1 of these sites and saddles the modes failed, or didn't suit a minimum or a saddle, so the others' stand in.", "The last stage ended with some hops still worth trying.", "At 1 of the converged sites and tops the run in relaxed HSE06 failed or moved away, so the HSE06 single point stands in, plus the others' mean change on relaxing."], "run_times": ["rough r²SCAN relaxations of a search, in our DFT code, 62 runs (156 atoms): 37 to 343 s each on 4 vCPUs (AMD EPYC, AMD EPYC 9755, Intel Xeon).", "rough r²SCAN searches for saddles, from guesses or nudged elastic bands, with their descents, in our DFT code, 369 runs (157 atoms): 83 to 3,157 s each on 4 vCPUs (AMD EPYC, AMD EPYC 9755, Intel Xeon).", "r²SCAN relaxation and single point, in our DFT code, 3 runs (157 atoms): 372 to 516 s each on 8 vCPUs (AMD EPYC, Intel Xeon).", "single points in HSE06, DD-PBE0, HISS, with the search for lower states, in our DFT code, 22 runs (157 atoms): 41 to 69 s each on one H100.", "HSE06 relaxation and single point, in our DFT code, 3 runs (157 atoms): 22 to 26 s each on one H100.", "the whole cell's rough r²SCAN force constants, by finite differences, in our DFT code, 21 runs (157 atoms): 115 to 182 s each on one H100.", "r²SCAN saddle search and single point, in our DFT code, 19 runs (157 atoms): 266 to 932 s each on 8 vCPUs (AMD EPYC, Intel Xeon).", "HSE06 saddle search and single point, in our DFT code, 19 runs (157 atoms): 29 to 72 s each on one H100.", "the molecule H₂ in each method, in our DFT code (2 atoms): 312 s on 8 vCPUs (Intel Xeon)."]}